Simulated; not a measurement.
{"material": "P4/mmm FeNi(001) on C2/m Nb₂Se(001)", "family": "joints between two conductors", "design": {"substrate": "Nb2Se", "film": "FeNi", "fit": 1}, "method": "One abrupt interface between two stoichiometric slabs in vacuum, at 0 K, with the film strained to the substrate. Indices are on the axes of each space group's standard setting. Each crystal was relaxed beforehand in r²SCAN+rVV10 in VASP. The learned potential PET-MAD ranked its faces and endings, and with D3 chose the arrangement, and but for magnetic metals and some other magnets set the film's thinning and inner displacements and each slab's far face, which DFT holds as they are. r²SCAN+rVV10 in our DFT code (PAW, 480 eV, dipole correction) relaxed up to 6 Å on each side of the interface, and the same atoms of each slab alone, for up to three pairs of endings. The values are those of the pair with the highest work of separation less the cost of its two cuts, which is the potential's less what the bare slabs gain in DFT.", "check_against_measurements": {"summary": "The works were compared with published values for 30 pairs. The 6 pairs of solid elements, whose values rest on estimated surface energies, were 0.27 J/m² off (root mean square), but the 24 of a metal on a carbide, nitride or boride, mostly measured as liquid drops and then raised by 28% (the median by which the solid metals' calculated surface energies exceed their liquids' measured surface tensions), were 1.3 J/m² too high on average, and their differences hardly beat predicting none (1.15 against 1.26 J/m²). The work functions of 41 faces, nearly all of elements, were 0.31 eV off, and 0.11 eV too low on average. Works between other compounds, and the distance, are unchecked. About a fifth of the library was added after this comparison: most of its magnets, ordered alloys and semimetals, every crystal of over 24 atoms, and those with Pr, Nd or a noble gas.", "properties": {"work of separation": {"bar": "missed, with an error in a change of 1.18 J/m², against a bar of 0.45 and 1.44 for predicting no change", "least_change_taken_as_resolved": "1.45 J/m²"}, "contact potential": {"bar": "missed, with an error in a change of 0.41 eV, against a bar of 0.30 and 0.82 for predicting no change", "least_change_taken_as_resolved": "0.45 eV"}}}, "warnings": ["r²SCAN often makes a magnetic metal's moments too large, as it may FeNi's.", "Nothing tests how far the two crystals would react in time, or whether this interface could be grown. Other faces, endings or oxygen contents can give very different values."], "substrate": {"formula": "Nb2Se", "space_group": "C2/m", "lattice_lengths_A": [13.995, 3.426, 9.312], "face": "(001)", "cells_in_the_ending": 1, "outer_planes_before_relaxing": "NbSe, Se at 0.6 Å, Nb₂ at 2.3 Å, Nb at 2.6 Å", "on_the_relaxed_bare_face": "each element's outermost atom lies at a depth of 0.0 Å for Se and 0.2 Å for Nb", "bare_work_function_eV": 3.65}, "film": {"formula": "FeNi", "space_group": "P4/mmm", "lattice_lengths_A": [2.498, 2.498, 3.536], "face": "(001)", "cells_in_the_ending": 1, "outer_planes_before_relaxing": "Ni, Fe at 1.8 Å", "on_the_relaxed_bare_face": "each element's outermost atom lies at a depth of 0.0 Å for Ni and 1.7 Å for Fe", "note": "The lattice lengths are the unstrained crystal's, and the bare levels the strained film's.", "bare_work_function_eV": 4.53}, "fit": "8 cells of FeNi(001) on 2 of Nb₂Se(001), with [110] along [010], in 48.0 Å² and 112 atoms; the film is strained by −1.0% and −3.0% in the plane and +2.2% along its normal", "values": {"work_of_separation_J_per_m2": 2.25, "shortest_distance_across_A": 2.38, "contact_potential_eV": 0.88}, "standard_errors": {}, "definitions": {"work_of_separation_J_per_m2": "The energy to part the interface into two relaxed slabs, with the film still strained.", "shortest_distance_across_A": "The shortest distance between an atom of the substrate and one of the film.", "contact_potential_eV": "The film's work function less the substrate's, on the bare faces that join."}, "search": ["the learned potential PET-MAD, with D3's dispersion, relaxed 32 placings of 2 pairs of endings, and has a work of separation of 2.69 J/m² for this one", "Nb₂Se ends, before relaxing and in one cell of its face, in NbSe, Se at 0.6 Å, Nb₂ at 2.3 Å, Nb at 2.6 Å", "FeNi ends, before relaxing and in one cell of its face, in Ni, Fe at 1.8 Å", "the potential has no spin, and was given Cr in place of Fe", "in the search, magnetic FeNi kept its bulk's structure throughout"], "other_endings": ["in the same DFT with FeNi ending in Fe, Ni at 1.8 Å, which ranks 0.07 J/m² behind: contact potential +1.23 eV and work of separation 2.23 J/m², with a bare work function of 4.88 eV for FeNi and Fe–Se nearest across (its joined cell's furthest atom, of Fe, moved 0.33 Å)"], "bonding": "shortest distance across 2.38 Å (Ni–Nb, the film's atom first); contacts within 1.17 times their covalent radii and 0.7 Å of both atoms' shortest: Ni–Nb 12.5 per nm² at 2.38–2.99 Å, Ni–Se 12.5 per nm² at 2.43–2.52 Å", "magnetism": ["bulk FeNi is ferromagnetic, with 2.9 µB on Fe and 0.7 µB on Ni and 3.5 µB for each formula unit, which came lowest from 10 collinear starts in VASP's r²SCAN before it was relaxed, by 135 meV for each magnetic atom; longer and non-collinear orders weren't tried, and the real crystal's may differ", "in our DFT code's spheres, which differ from VASP's, its magnetic atoms nearest the interface have 0.5 to 0.7 µB on Ni, against 0.8 µB on Ni at the bare face; inside the slab they have 0.7 µB on Ni and 2.9 µB on Fe", "with spins started as in the bulk, the joined cell has 110.5 µB, and its parts 112.1"], "moments_of_the_structures_atoms_bohr_magnetons": [-0.0, -0.0, -0.0, -0.0, 0.0, 0.0, -0.0, -0.0, 0.0, 0.0, -0.0, -0.0, 0.0, -0.0, -0.0, 0.01, -0.01, 0.0, 0.02, 0.03, -0.01, 0.0, 0.01, -0.04, -0.0, -0.0, -0.0, -0.0, 0.0, 0.0, -0.0, -0.0, 0.0, 0.0, -0.0, -0.0, 0.0, -0.0, -0.0, 0.01, -0.01, 0.0, 0.02, 0.03, -0.01, 0.0, 0.01, -0.04, 3.03, 0.75, 2.89, 0.73, 2.89, 0.74, 2.92, 0.57, 3.03, 0.75, 2.89, 0.73, 2.88, 0.75, 2.9, 0.59, 3.03, 0.75, 2.89, 0.73, 2.89, 0.75, 2.9, 0.7, 3.03, 0.75, 2.89, 0.73, 2.89, 0.74, 2.91, 0.56, 3.03, 0.75, 2.89, 0.73, 2.9, 0.75, 2.9, 0.49, 3.03, 0.75, 2.89, 0.73, 2.88, 0.75, 2.9, 0.6, 3.03, 0.74, 2.89, 0.73, 2.89, 0.75, 2.9, 0.71, 3.03, 0.75, 2.89, 0.73, 2.9, 0.75, 2.9, 0.49], "structure": {"cell_A": [[3.426, 0.0, 0.0], [0.0, 13.995, 0.0], [0.0, 0.0, 44.8]], "symbols": "Nb Se Se Nb Nb Nb Nb Nb Nb Se Se Nb Nb Se Se Nb Nb Nb Nb Nb Nb Se Se Nb Nb Se Se Nb Nb Nb Nb Nb Nb Se Se Nb Nb Se Se Nb Nb Nb Nb Nb Nb Se Se Nb Fe Ni Fe Ni Fe Ni Fe Ni Fe Ni Fe Ni Fe Ni Fe Ni Fe Ni Fe Ni Fe Ni Fe Ni Fe Ni Fe Ni Fe Ni Fe Ni Fe Ni Fe Ni Fe Ni Fe Ni Fe Ni Fe Ni Fe Ni Fe Ni Fe Ni Fe Ni Fe Ni Fe Ni Fe Ni Fe Ni Fe Ni Fe Ni", "substrate_atoms": 48, "positions_from_the_learned_potential_A": [[1.71, 3.22, 7.2], [3.42, 1.23, 6.98], [3.42, 5.24, 7.37], [1.71, 0.49, 9.02], [3.42, 2.92, 9.24], [1.71, 5.22, 9.43], [3.43, 0.61, 11.35], [1.71, 2.84, 11.54], [3.43, 5.24, 11.76], [1.71, 0.57, 13.34], [1.71, 4.57, 13.75], [3.43, 2.57, 13.91], [1.71, 3.61, 16.19], [3.43, 1.61, 16.35], [3.43, 5.61, 16.76], [1.71, 0.94, 18.34], [0.0, 3.34, 18.56], [1.71, 5.6, 18.73], [0.01, 0.99, 20.7], [1.75, 3.24, 20.82], [0.05, 5.67, 21.04], [1.74, 0.94, 22.77], [1.77, 5.03, 23.03], [0.1, 2.97, 23.05], [3.42, 10.22, 7.2], [1.71, 8.23, 6.98], [1.71, 12.23, 7.37], [3.42, 7.48, 9.02], [1.71, 9.92, 9.24], [3.42, 12.22, 9.43], [1.71, 7.61, 11.35], [3.43, 9.84, 11.54], [1.71, 12.23, 11.76], [3.43, 7.57, 13.34], [0.0, 11.57, 13.75], [1.71, 9.57, 13.91], [0.0, 10.61, 16.19], [1.71, 8.6, 16.35], [1.71, 12.61, 16.76], [0.0, 7.94, 18.34], [1.71, 10.33, 18.56], [0.0, 12.59, 18.73], [1.71, 7.99, 20.71], [3.4, 10.24, 20.82], [1.68, 12.66, 21.04], [3.42, 7.93, 22.77], [3.39, 12.03, 23.04], [1.63, 9.96, 23.06], [2.61, 11.33, 37.82], [0.89, 11.33, 36.01], [2.61, 11.33, 34.21], [0.89, 11.33, 32.4], [2.61, 11.33, 30.59], [0.89, 11.33, 28.79], [2.61, 11.33, 26.98], [0.89, 11.33, 25.17], [2.61, 0.83, 37.82], [0.89, 0.83, 36.01], [2.61, 0.83, 34.21], [0.89, 0.83, 32.4], [2.61, 0.83, 30.59], [0.89, 0.83, 28.79], [2.61, 0.83, 26.98], [0.89, 0.83, 25.17], [0.89, 13.08, 37.82], [2.61, 13.08, 36.01], [0.89, 13.08, 34.21], [2.61, 13.08, 32.4], [0.89, 13.08, 30.59], [2.61, 13.08, 28.79], [0.89, 13.08, 26.98], [2.61, 13.08, 25.17], [2.61, 4.33, 37.82], [0.89, 4.33, 36.01], [2.61, 4.33, 34.21], [0.89, 4.33, 32.4], [2.61, 4.33, 30.59], [0.89, 4.33, 28.79], [2.61, 4.33, 26.98], [0.89, 4.33, 25.17], [0.89, 2.58, 37.82], [2.61, 2.58, 36.01], [0.89, 2.58, 34.21], [2.61, 2.58, 32.4], [0.89, 2.58, 30.59], [2.61, 2.58, 28.79], [0.89, 2.58, 26.98], [2.61, 2.58, 25.17], [2.61, 7.83, 37.82], [0.89, 7.83, 36.01], [2.61, 7.83, 34.21], [0.89, 7.83, 32.4], [2.61, 7.83, 30.59], [0.89, 7.83, 28.79], [2.61, 7.83, 26.98], [0.89, 7.83, 25.17], [0.89, 6.08, 37.82], [2.61, 6.08, 36.01], [0.89, 6.08, 34.21], [2.61, 6.08, 32.4], [0.89, 6.08, 30.59], [2.61, 6.08, 28.79], [0.89, 6.08, 26.98], [2.61, 6.08, 25.17], [0.89, 9.58, 37.82], [2.61, 9.58, 36.01], [0.89, 9.58, 34.21], [2.61, 9.58, 32.4], [0.89, 9.58, 30.59], [2.61, 9.58, 28.79], [0.89, 9.58, 26.98], [2.61, 9.58, 25.17]], "relaxed_positions_A": [[1.71, 3.22, 7.2], [3.42, 1.23, 6.98], [3.42, 5.24, 7.37], [1.71, 0.49, 9.02], [3.42, 2.92, 9.24], [1.71, 5.22, 9.43], [3.43, 0.61, 11.35], [1.71, 2.84, 11.54], [3.43, 5.24, 11.76], [1.71, 0.57, 13.34], [1.71, 4.57, 13.75], [3.43, 2.57, 13.91], [1.71, 3.61, 16.19], [3.43, 1.61, 16.35], [3.43, 5.61, 16.76], [1.71, 0.94, 18.34], [0.0, 3.34, 18.56], [1.71, 5.58, 18.74], [-0.01, 1.0, 20.69], [1.73, 3.24, 20.83], [0.05, 5.67, 21.02], [1.7, 0.92, 22.72], [1.76, 5.01, 23.04], [0.07, 2.96, 23.11], [3.42, 10.22, 7.2], [1.71, 8.23, 6.98], [1.71, 12.23, 7.37], [3.42, 7.48, 9.02], [1.71, 9.92, 9.24], [3.42, 12.22, 9.43], [1.71, 7.61, 11.35], [3.43, 9.84, 11.54], [1.71, 12.23, 11.76], [3.43, 7.57, 13.34], [0.0, 11.57, 13.75], [1.71, 9.57, 13.91], [0.0, 10.61, 16.19], [1.71, 8.6, 16.35], [1.71, 12.61, 16.76], [0.0, 7.94, 18.34], [1.71, 10.33, 18.56], [-0.0, 12.57, 18.74], [1.74, 8.0, 20.69], [3.42, 10.24, 20.83], [1.67, 12.66, 21.03], [3.45, 7.92, 22.73], [3.4, 12.01, 23.05], [1.65, 9.95, 23.12], [2.61, 11.34, 37.8], [0.89, 11.34, 35.99], [2.61, 11.34, 34.18], [0.89, 11.34, 32.38], [2.61, 11.34, 30.57], [0.89, 11.34, 28.78], [2.6, 11.36, 26.99], [0.89, 11.32, 25.21], [2.61, 0.84, 37.8], [0.89, 0.84, 35.99], [2.61, 0.84, 34.18], [0.89, 0.84, 32.38], [2.61, 0.84, 30.57], [0.89, 0.84, 28.77], [2.62, 0.82, 26.95], [0.92, 0.89, 25.1], [0.89, 13.09, 37.8], [2.61, 13.09, 35.99], [0.89, 13.09, 34.18], [2.61, 13.09, 32.38], [0.89, 13.09, 30.57], [2.61, 13.09, 28.77], [0.9, 13.1, 26.95], [2.63, 13.09, 25.17], [2.61, 4.34, 37.8], [0.89, 4.34, 35.99], [2.61, 4.34, 34.18], [0.89, 4.34, 32.38], [2.61, 4.34, 30.57], [0.89, 4.34, 28.78], [2.61, 4.37, 26.99], [0.9, 4.32, 25.21], [0.89, 2.59, 37.8], [2.61, 2.59, 35.99], [0.89, 2.59, 34.18], [2.61, 2.59, 32.38], [0.89, 2.59, 30.57], [2.6, 2.59, 28.77], [0.88, 2.58, 27.0], [2.58, 2.6, 25.28], [2.61, 7.84, 37.8], [0.89, 7.84, 35.99], [2.61, 7.84, 34.18], [0.89, 7.84, 32.38], [2.61, 7.84, 30.57], [0.89, 7.83, 28.77], [2.6, 7.82, 26.95], [0.86, 7.88, 25.1], [0.89, 6.09, 37.8], [2.61, 6.09, 35.99], [0.89, 6.09, 34.18], [2.61, 6.09, 32.38], [0.89, 6.09, 30.57], [2.6, 6.09, 28.77], [0.89, 6.11, 26.95], [2.58, 6.09, 25.17], [0.89, 9.59, 37.8], [2.61, 9.59, 35.99], [0.89, 9.59, 34.18], [2.61, 9.59, 32.38], [0.89, 9.59, 30.57], [2.61, 9.58, 28.77], [0.91, 9.57, 27.0], [2.64, 9.6, 25.27]], "largest_force_eV_per_A": 0.071}, "run_times": ["structure search with the learned potential PET-MAD and D3 (112 atoms): 155 s on 16 vCPUs (AMD EPYC).", "r²SCAN+rVV10 relaxation of a slab in our DFT code, 5 runs (48 to 112 atoms): 33 to 2,481 s each on 16 vCPUs (AMD EPYC).", "r²SCAN+rVV10 single point of a slab in our DFT code, 2 runs (112 atoms): 351 to 564 s each on 60 vCPUs (AMD EPYC, Intel Xeon).", "r²SCAN+rVV10 single point of a slab in our DFT code, 3 runs (48 to 64 atoms): 18 to 225 s each on 16 vCPUs (AMD EPYC, Intel Xeon)."]}